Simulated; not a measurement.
{"material": "amorphous SiO₂/largely crystalline HfO₂ with an oxide layer of 75% Sc and 25% Mg", "family": "dipole layers between amorphous silica and largely crystalline hafnia", "design": {"dopant": "Mg", "codopant": "Sc", "share": 75}, "added_cations_1e14_per_cm2": {"Mg": 1.81, "Sc": 5.44}, "method": "Learned potentials made this structure. NEP89 quenched the two films, and PET-MAD relaxed them, and then, with every mass set to 25 u, melted the middle of the stack at 5000 K, held it at 3200 K for 4.5 ps, cooled it to 1400 K in 9 ps and then to 100 K, and relaxed it. r²SCAN at 500 eV (PAW, Γ point, dipole correction) then relaxed it for up to 12 steps, towards 0.12 eV/Å. Atoms tagged 0 stayed where the potentials put them, and those tagged 2 moved as one body. The undoped stacks' and crystalline oxides' values were calculated beforehand in the DFT code, with the same PAW files. A threshold shift is the vacuum step of a blank, which is the same stack with a layer of HfO₂, less this stack's.", "check_against_measurements": "This method missed its check: for six elements, differences between mean shifts were 0.32 V off, where 0.25 was allowed and predicting no change gives 0.44. That supports a large change's direction, and not its size. The other quantities are unchecked. Measured with Sc alone, in other stacks: −0.05 V for a whole film of its oxide, with fixed charge taken out (Adachi et al., ECS Transactions 11(4), 157, 2007).", "limits": "There is no silicon channel, gate metal or fixed charge, and the layer was put at the interface by hand. The potentials have no explicit long-range electrostatics. PET-MAD's energies favour large dipoles more than r²SCAN's do, so it probably exaggerates differences between layers. The slab's free faces can set its gap. The melt's height is fixed by an assumed volume for each oxide, which the added thickness mostly repeats.", "note": "This is one small glass. Its step scatters from glass to glass by 0.6 to 1.2 V, depending on the layer, so only the mean of many is a prediction. A state's shares are as the DFT code divides it among the atoms, and another division would give other shares.", "zero_of_the_shifts": "The blank only adds HfO₂ to HfO₂, which should shift nothing, yet its vacuum step lies 0.26 ± 0.05 V from that of the stack with no layer, for an unknown cause. So the zero of these shifts is unsure by about that much, and those from the blank were mostly more negative than the measured ones. This layer's mean shift is negative from the blank and positive from the stack with no layer, so the calculation doesn't show which way it moves a threshold.", "threshold_shift_of_all_cells_V": {"mean": -0.183, "standard_error": 0.07, "cells": 128, "mean_from_the_stack_with_no_layer": 0.082}, "r2SCAN": {"vacuum_step_hafnia_less_silica_eV": -2.322, "slab_gap_eV": 3.793, "highest_filled_state_shares": {"Si": 0.03, "O": 0.95, "Hf": 0.0, "Mg": 0.0, "Sc": 0.02}, "lowest_empty_state_shares": {"Si": 0.0, "O": 0.39, "Hf": 0.57, "Mg": 0.0, "Sc": 0.04}, "threshold_shift_V": -0.08, "largest_force_left_eV_per_angstrom": 0.114, "dopants": {"Mg": {"effective_coordination_number": 4.38, "oxygen_bond_angstrom": 2.044, "share_of_its_oxygens_on_Si": 0.33, "share_of_its_oxygens_on_Hf": 0.67}, "Sc": {"effective_coordination_number": 4.73, "oxygen_bond_angstrom": 2.057, "share_of_its_oxygens_on_Si": 0.46, "share_of_its_oxygens_on_Hf": 0.62}}, "Si_O_Si_bridges": 41, "oxygens_on_one_Si": 14, "O_O_bonds": 0}, "structure_from_the_learned_potentials": {"cell_angstrom": [10.5, 10.5, 29.0], "elements": "Si O O O O O Si Si Si O O Si O O O O Si O Si O O Si Si O O O Si O O Si O O Si Si O Si O Si O O Si Si Si O O O O O Si O O O O O O O O O Si O O O Si O Si O Si O O O Si O Hf Hf Hf O O O O O O O O O O O O Hf Hf Hf O O Hf Hf Hf O Hf Hf O Hf Hf O O O O O Hf O O O Hf Hf O Hf O O O Hf O Hf O O O O O O O O Hf O O O O O O Hf Hf Hf O Hf O O O O O O Mg O O O O Sc Sc O O Sc O Sc Sc Mg O O Sc", "tags": "1110001011101001010110000001010001111000110010010101001010110110100101012222112221122111111211222121212111221111211122122111122222122121222111221111111111111111111", "positions_angstrom": [[0.242, 7.524, 12.698], [9.242, 5.169, 10.036], [7.521, 9.407, 10.046], [1.648, 9.165, 5.851], [3.771, 7.743, 5.473], [7.476, 1.032, 6.114], [4.672, 3.517, 12.966], [8.667, 5.42, 8.528], [6.883, 5.061, 11.815], [2.133, 1.933, 11.33], [5.074, 10.34, 10.579], [5.131, 8.196, 6.26], [0.535, 0.842, 13.076], [7.151, 5.95, 8.408], [3.136, 3.356, 7.417], [8.295, 4.286, 12.297], [9.757, 3.975, 6.505], [9.896, 6.215, 12.398], [4.71, 3.02, 7.389], [6.491, 4.218, 10.478], [2.1, 4.093, 9.757], [0.182, 9.459, 6.467], [2.316, 7.725, 6.17], [6.136, 0.165, 8.137], [9.752, 8.157, 6.13], [8.655, 4.036, 7.694], [6.038, 0.501, 6.577], [2.267, 9.873, 11.447], [9.465, 2.635, 5.7], [2.004, 3.54, 11.311], [4.958, 1.707, 6.451], [1.26, 6.576, 5.75], [10.224, 6.617, 6.315], [2.876, 8.314, 11.472], [5.128, 2.422, 11.8], [5.917, 2.712, 10.333], [8.113, 1.612, 17.413], [5.891, 5.716, 7.419], [1.317, 1.88, 8.718], [0.708, 3.971, 7.222], [6.42, 0.042, 9.721], [7.294, 9.93, 14.402], [0.189, 0.71, 8.877], [9.818, 6.382, 7.887], [9.383, 6.748, 16.374], [0.458, 9.828, 8.043], [9.933, 0.17, 5.752], [7.003, 1.533, 10.198], [9.016, 1.282, 6.468], [3.161, 3.999, 12.413], [6.062, 6.858, 6.245], [0.068, 0.462, 10.465], [9.345, 1.273, 8.088], [4.539, 5.926, 8.31], [3.479, 7.688, 10.108], [2.402, 7.455, 7.78], [1.577, 7.402, 11.808], [9.585, 5.311, 5.577], [1.233, 0.623, 11.605], [7.993, 3.031, 14.851], [4.741, 8.423, 7.831], [4.024, 8.434, 12.562], [8.403, 8.043, 16.321], [5.104, 2.772, 8.933], [9.649, 4.863, 11.574], [5.697, 9.625, 5.754], [1.774, 3.389, 8.287], [0.453, 3.905, 11.739], [5.662, 4.224, 6.819], [5.028, 2.946, 14.5], [3.788, 7.325, 8.587], [7.15, 6.617, 11.633], [4.382, 4.552, 23.087], [7.882, 9.804, 23.105], [6.131, 1.887, 21.99], [7.882, 0.772, 21.712], [5.97, 3.073, 17.343], [3.479, 0.541, 14.01], [6.133, 8.51, 23.474], [4.382, 3.298, 21.502], [7.885, 8.553, 21.519], [8.656, 0.347, 14.348], [6.276, 0.192, 15.38], [6.129, 5.699, 23.519], [6.128, 0.453, 23.526], [3.834, 1.335, 17.184], [6.067, 1.993, 19.825], [2.432, 5.934, 18.301], [4.421, 8.361, 19.392], [6.015, 6.003, 17.869], [6.175, 7.28, 19.813], [4.382, 0.771, 21.705], [0.926, 4.032, 15.97], [1.007, 2.949, 19.359], [4.381, 9.806, 23.102], [0.881, 0.772, 21.705], [0.881, 4.553, 23.092], [7.638, 2.907, 18.978], [4.384, 8.551, 21.518], [6.54, 2.137, 15.698], [7.88, 4.551, 23.09], [0.736, 5.078, 19.203], [2.631, 0.456, 23.523], [9.677, 4.222, 17.095], [5.762, 9.91, 19.194], [2.754, 2.052, 19.908], [2.633, 7.141, 21.999], [9.628, 3.26, 23.465], [9.544, 2.429, 19.694], [9.428, 9.31, 16.421], [4.362, 0.992, 19.13], [0.993, 9.353, 19.409], [9.634, 8.512, 23.475], [7.827, 8.739, 19.471], [7.612, 4.921, 18.803], [9.432, 9.882, 19.064], [7.882, 6.027, 21.707], [9.631, 1.89, 21.994], [7.433, 7.896, 17.626], [9.633, 7.143, 22.0], [2.633, 5.7, 23.52], [2.768, 7.18, 19.915], [9.277, 7.327, 19.8], [6.664, 9.719, 12.932], [3.026, 9.901, 19.359], [2.633, 3.26, 23.457], [0.877, 3.299, 21.508], [9.632, 0.455, 23.527], [2.632, 1.889, 21.988], [7.881, 3.3, 21.505], [1.113, 7.928, 18.109], [9.631, 5.7, 23.52], [0.883, 6.024, 21.706], [0.895, 0.835, 18.478], [0.882, 8.55, 21.518], [9.85, 0.634, 17.226], [0.881, 9.806, 23.101], [6.132, 7.142, 21.998], [6.13, 3.258, 23.459], [2.49, 0.985, 15.544], [4.264, 4.942, 18.128], [10.257, 4.243, 14.446], [4.383, 6.025, 21.701], [2.632, 8.512, 23.472], [1.3, 9.89, 15.785], [0.582, 7.833, 14.242], [0.915, 7.784, 16.15], [5.685, 4.79, 12.879], [2.107, 3.644, 17.799], [9.723, 8.782, 12.408], [0.286, 1.834, 15.839], [9.52, 5.813, 18.43], [4.637, 10.29, 12.494], [2.579, 3.044, 15.359], [4.378, 7.352, 17.716], [7.772, 8.468, 11.674], [6.781, 5.626, 16.148], [8.549, 4.866, 15.448], [3.96, 3.414, 16.829], [9.682, 2.272, 14.07], [1.711, 5.905, 16.419], [7.642, 8.39, 14.928], [10.403, 9.799, 14.241]]}, "structure_after_r2SCAN": {"cell_angstrom": [10.5, 10.5, 29.0], "elements": "Si O O O O O Si Si Si O O Si O O O O Si O Si O O Si Si O O O Si O O Si O O Si Si O Si O Si O O Si Si Si O O O O O Si O O O O O O O O O Si O O O Si O Si O Si O O O Si O Hf Hf Hf O O O O O O O O O O O O Hf Hf Hf O O Hf Hf Hf O Hf Hf O Hf Hf O O O O O Hf O O O Hf Hf O Hf O O O Hf O Hf O O O O O O O O Hf O O O O O O Hf Hf Hf O Hf O O O O O O Mg O O O O Sc Sc O O Sc O Sc Sc Mg O O Sc", "tags": "1110001011101001010110000001010001111000110010010101001010110110100101012222112221122111111211222121212111221111211122122111122222122121222111221111111111111111111", "positions_angstrom": [[0.174, 7.545, 12.543], [9.209, 5.144, 10.026], [7.469, 9.377, 9.963], [1.648, 9.165, 5.851], [3.771, 7.743, 5.473], [7.476, 1.032, 6.114], [4.563, 3.552, 12.904], [8.667, 5.42, 8.528], [6.8, 5.06, 11.764], [2.114, 1.951, 11.308], [4.98, 10.325, 10.493], [5.131, 8.196, 6.26], [0.537, 0.844, 13.055], [7.151, 5.95, 8.408], [3.136, 3.356, 7.417], [8.211, 4.314, 12.286], [9.757, 3.975, 6.505], [9.812, 6.239, 12.318], [4.71, 3.02, 7.389], [6.464, 4.184, 10.452], [2.062, 4.121, 9.739], [0.182, 9.459, 6.467], [2.316, 7.725, 6.17], [6.136, 0.165, 8.137], [9.752, 8.157, 6.13], [8.655, 4.036, 7.694], [6.038, 0.501, 6.577], [2.231, 9.872, 11.372], [9.465, 2.635, 5.7], [1.938, 3.552, 11.273], [4.958, 1.707, 6.451], [1.26, 6.576, 5.75], [10.224, 6.617, 6.315], [2.824, 8.302, 11.426], [5.048, 2.434, 11.779], [5.883, 2.686, 10.334], [7.819, 1.621, 17.176], [5.891, 5.716, 7.419], [1.317, 1.88, 8.718], [0.708, 3.971, 7.222], [6.368, 0.025, 9.709], [7.164, 9.948, 14.163], [0.189, 0.71, 8.877], [9.818, 6.382, 7.887], [9.168, 6.759, 16.153], [0.458, 9.828, 8.043], [9.933, 0.17, 5.752], [6.956, 1.49, 10.255], [9.016, 1.282, 6.468], [3.079, 4.059, 12.352], [6.062, 6.858, 6.245], [0.04, 0.491, 10.464], [9.345, 1.273, 8.088], [4.539, 5.926, 8.31], [3.505, 7.674, 10.111], [2.402, 7.455, 7.78], [1.51, 7.388, 11.673], [9.585, 5.311, 5.577], [1.226, 0.636, 11.575], [7.748, 3.021, 14.67], [4.741, 8.423, 7.831], [3.91, 8.433, 12.575], [8.232, 8.071, 16.06], [5.104, 2.772, 8.933], [9.582, 4.848, 11.562], [5.697, 9.625, 5.754], [1.774, 3.389, 8.287], [0.38, 3.878, 11.698], [5.662, 4.224, 6.819], [4.821, 3.01, 14.459], [3.788, 7.325, 8.587], [7.047, 6.605, 11.544], [4.087, 4.631, 22.773], [7.588, 9.884, 22.792], [5.837, 1.967, 21.677], [7.587, 0.852, 21.399], [5.757, 3.109, 17.135], [3.372, 0.608, 13.833], [5.839, 8.589, 23.161], [4.088, 3.378, 21.189], [7.591, 8.633, 21.206], [8.504, 0.395, 14.13], [6.103, 0.132, 15.149], [5.835, 5.778, 23.206], [5.834, 0.532, 23.213], [3.597, 1.405, 16.895], [5.787, 2.046, 19.551], [2.239, 5.932, 18.018], [4.125, 8.425, 19.065], [5.785, 6.1, 17.559], [5.886, 7.358, 19.5], [4.087, 0.851, 21.391], [0.697, 4.073, 15.751], [0.736, 3.016, 19.05], [4.087, 9.885, 22.788], [0.587, 0.852, 21.392], [0.587, 4.632, 22.779], [7.339, 3.0, 18.714], [4.09, 8.63, 21.205], [6.382, 2.068, 15.573], [7.586, 4.631, 22.777], [0.503, 5.13, 18.926], [2.337, 0.535, 23.209], [9.417, 4.229, 16.866], [5.487, 9.967, 18.876], [2.474, 2.126, 19.61], [2.339, 7.221, 21.686], [9.334, 3.339, 23.152], [9.259, 2.501, 19.39], [9.237, 9.354, 16.186], [4.082, 1.065, 18.844], [0.72, 9.44, 19.141], [9.34, 8.591, 23.162], [7.522, 8.825, 19.16], [7.343, 5.011, 18.525], [9.149, 9.952, 18.804], [7.588, 6.106, 21.393], [9.336, 1.97, 21.681], [7.18, 7.986, 17.305], [9.339, 7.222, 21.687], [2.339, 5.78, 23.206], [2.533, 7.196, 19.621], [8.978, 7.391, 19.5], [6.574, 9.747, 12.689], [2.75, 9.972, 19.073], [2.338, 3.339, 23.144], [0.583, 3.379, 21.195], [9.338, 0.534, 23.213], [2.337, 1.968, 21.675], [7.587, 3.379, 21.192], [0.868, 8.007, 17.884], [9.337, 5.779, 23.207], [0.589, 6.104, 21.393], [0.628, 0.898, 18.23], [0.588, 8.63, 21.205], [9.579, 0.687, 17.006], [0.587, 9.886, 22.788], [5.838, 7.222, 21.685], [5.836, 3.337, 23.146], [2.255, 1.043, 15.263], [4.072, 4.989, 17.771], [10.026, 4.259, 14.237], [4.089, 6.104, 21.388], [2.337, 8.592, 23.159], [1.137, 9.919, 15.584], [0.491, 7.862, 14.08], [0.845, 7.853, 15.948], [5.603, 4.8, 12.829], [1.908, 3.701, 17.527], [9.672, 8.804, 12.233], [0.03, 1.891, 15.66], [9.284, 5.859, 18.167], [4.538, 10.286, 12.398], [2.314, 3.096, 15.063], [4.084, 7.415, 17.399], [7.721, 8.429, 11.558], [6.563, 5.68, 15.87], [8.31, 4.878, 15.192], [3.788, 3.475, 16.457], [9.457, 2.278, 13.902], [1.487, 5.95, 16.179], [7.569, 8.395, 14.608], [10.24, 9.789, 14.087]]}, "run_times": ["melt and quench of 2 cells with the learned potential PET-MAD, 64 runs (163 atoms): 2,967 to 6,470 s each on 4 vCPUs (AMD EPYC, Intel Xeon).", "r²SCAN relaxation, 128 runs (163 atoms): 99 to 826 s each on 16 vCPUs (AMD EPYC, Intel Xeon).", "HSE06 single point, 4 runs (163 atoms): 669 to 952 s each on 16 vCPUs (Intel Xeon)."]}